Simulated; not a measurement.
{"material": "amorphous Y₀.₇Ti₀.₃O₁.₆₅ on GaN", "family": "amorphous insulators on GaN and silicon carbide", "design": {"channel": "GaN", "host": "Y", "guest": "Ti", "share": 0.3, "nitrogen": 0}, "what": "one periodic stack of amorphous Y₀.₇Ti₀.₃O₁.₆₅ and GaN(0001), with two interfaces", "formula": "Ga120Ti12Y28H18N120O75", "method": "Quenched from the melt with the learned potential PET-MAD, and partly relaxed in r²SCAN with the channel's inner planes held. The barriers use this stack's line-up, HSE06 edges for the channel, and dielectric-dependent PBE0 edges for the vibrating glass. The channel is two mirrored halves, whose backs are capped with hydrogen and face each other across a gap.", "check_against_measurements": {"summary": "Barriers for holes were compared with 18 photoemission values from three groups, mostly of simple oxides on GaN. A change of insulator within one group's values was 0.63 eV off, against 1.03 eV for predicting no change, but among the metal oxides alone it was hardly better than predicting no change. Barriers for electrons failed the same check (1.6 eV off, no better than no change), and oxynitrides, the interface's own dipole and the other properties are unchecked.", "properties": {"barrier for holes": {"bar": "missed, with an error in a change of 0.63 eV, where 0.5 was allowed and predicting no change gives 1.03", "least_change_taken_as_resolved": "0.65 eV"}}, "failed": {"barrier for electrons": "an error in a change of 1.63 eV, against a bar of 0.50 and 1.60 for predicting no change"}}, "known_limit": "Against 12 measured cases on GaN and SiC, ten of this method's conduction edges were within about 0.8 eV, as often high as low. MgO's was about 3 eV too low, and that of an oxide of Al and Ti 1.5 eV too high. So a change in the barrier for electrons between insulators was no better than predicting none.", "caveats": ["By our own rule, a cell is partly crystallised if its cations' strongest Bragg peak is over half a perfect crystal's. Glassy ones have 0.15 to 0.4 of it, and some lie between.", "The hybrid's gaps of these glasses can miss those of real films by about 2 eV either way. Silica's is 9.9 eV against a measured 8.9 (Afanas'ev and Stesmans, 2000), and MgO's barriers on GaN are 2.3 eV for holes and 0.1 for electrons, against a measured 1.2 and 2.8 (Supardan and colleagues, 2019)."], "quench_ps": 13.8, "partly_crystallised": false, "strongest_bragg_peak_of_the_cations": 0.225, "barriers_ev": {"electrons": 1.783, "holes": 0.587}, "r2scan_gap_at_one_k_point_ev": 2.059, "largest_force_left_ev_angstrom": 0.102, "structure_from_learned_potential": {"lattice_angstrom": [[9.567, 5.524, 0.0], [-9.567, 5.524, 0.0], [0.0, 0.0, 46.344]], "sites_fractional": [["Ga", 0.0001, 0.4999, 0.608], ["Ga", 0.17, 0.8263, 0.6013], ["Ga", 0.9981, 0.0008, 0.5955], ["Ga", 0.1651, 0.3332, 0.6085], ["Ga", 0.3338, 0.6622, 0.6078], ["Ga", 0.3252, 0.1578, 0.6058], ["Ga", 0.5009, 0.4963, 0.605], ["Ga", 0.6613, 0.8287, 0.6052], ["Ga", 0.4978, 0.0028, 0.6034], ["Ga", 0.6665, 0.3378, 0.6096], ["Ga", 0.8391, 0.6796, 0.6053], ["Ga", 0.8329, 0.1685, 0.6056], ["N", 0.1669, 0.6568, 0.5906], ["N", 0.3319, 0.9982, 0.5899], ["N", 0.1655, 0.1694, 0.5912], ["N", 0.3323, 0.4955, 0.5923], ["N", 0.4961, 0.8323, 0.5917], ["N", 0.4961, 0.3251, 0.5924], ["N", 0.6666, 0.6674, 0.5911], ["N", 0.8291, 0.9988, 0.5913], ["N", 0.6688, 0.1729, 0.5922], ["N", 0.8338, 0.5052, 0.594], ["N", 0.0052, 0.8374, 0.5892], ["N", 0.9993, 0.3323, 0.5926], ["Ga", 0.1669, 0.6635, 0.5492], ["Ga", 0.3337, 0.0005, 0.5485], ["Ga", 0.1697, 0.1704, 0.5485], ["Ga", 0.3331, 0.4998, 0.5503], ["Ga", 0.4981, 0.8322, 0.5496], ["Ga", 0.5005, 0.3323, 0.5502], ["Ga", 0.6663, 0.6665, 0.5493], ["Ga", 0.83, 1.0, 0.5483], ["Ga", 0.6672, 0.1688, 0.5499], ["Ga", 0.8334, 0.4998, 0.5508], ["Ga", 0.0002, 0.8315, 0.5474], ["Ga", 0.0007, 0.3339, 0.5503], ["N", 0.0, 0.5, 0.5356], ["N", 0.1667, 0.8333, 0.5356], ["N", 0.0, 0.0, 0.5356], ["N", 0.1667, 0.3333, 0.5356], ["N", 0.3333, 0.6667, 0.5356], ["N", 0.3333, 0.1667, 0.5356], ["N", 0.5, 0.5, 0.5356], ["N", 0.6667, 0.8333, 0.5356], ["N", 0.5, 0.0, 0.5356], ["N", 0.6667, 0.3333, 0.5356], ["N", 0.8333, 0.6667, 0.5356], ["N", 0.8333, 0.1667, 0.5356], ["Ga", 0.0, 0.5, 0.4933], ["Ga", 0.1667, 0.8333, 0.4933], ["Ga", 0.0, 0.0, 0.4933], ["Ga", 0.1667, 0.3333, 0.4933], ["Ga", 0.3333, 0.6667, 0.4933], ["Ga", 0.3333, 0.1667, 0.4933], ["Ga", 0.5, 0.5, 0.4933], ["Ga", 0.6667, 0.8333, 0.4933], ["Ga", 0.5, 0.0, 0.4933], ["Ga", 0.6667, 0.3333, 0.4933], ["Ga", 0.8333, 0.6667, 0.4933], ["Ga", 0.8333, 0.1667, 0.4933], ["N", 0.1667, 0.6667, 0.4795], ["N", 0.3333, 1.0, 0.4795], ["N", 0.1667, 0.1667, 0.4795], ["N", 0.3333, 0.5, 0.4795], ["N", 0.5, 0.8333, 0.4795], ["N", 0.5, 0.3333, 0.4795], ["N", 0.6667, 0.6667, 0.4795], ["N", 0.8333, 1.0, 0.4795], ["N", 0.6667, 0.1667, 0.4795], ["N", 0.8333, 0.5, 0.4795], ["N", 0.0, 0.8333, 0.4795], ["N", 1.0, 0.3333, 0.4795], ["Ga", 0.1667, 0.6667, 0.4373], ["Ga", 0.3333, 1.0, 0.4373], ["Ga", 0.1667, 0.1667, 0.4373], ["Ga", 0.3333, 0.5, 0.4373], ["Ga", 0.5, 0.8333, 0.4373], ["Ga", 0.5, 0.3333, 0.4373], ["Ga", 0.6667, 0.6667, 0.4373], ["Ga", 0.8333, 1.0, 0.4373], ["Ga", 0.6667, 0.1667, 0.4373], ["Ga", 0.8333, 0.5, 0.4373], ["Ga", 0.0, 0.8333, 0.4373], ["Ga", 1.0, 0.3333, 0.4373], ["N", 0.0, 0.5, 0.4235], ["N", 0.1667, 0.8333, 0.4235], ["N", 0.0, 0.0, 0.4235], ["N", 0.1667, 0.3333, 0.4235], ["N", 0.3333, 0.6667, 0.4235], ["N", 0.3333, 0.1667, 0.4235], ["N", 0.5, 0.5, 0.4235], ["N", 0.6667, 0.8333, 0.4235], ["N", 0.5, 0.0, 0.4235], ["N", 0.6667, 0.3333, 0.4235], ["N", 0.8333, 0.6667, 0.4235], ["N", 0.8333, 0.1667, 0.4235], ["Ga", 0.0, 0.5, 0.3813], ["Ga", 0.1667, 0.8333, 0.3813], ["Ga", 0.0, 0.0, 0.3813], ["Ga", 0.1667, 0.3333, 0.3813], ["Ga", 0.3333, 0.6667, 0.3813], ["Ga", 0.3333, 0.1667, 0.3813], ["Ga", 0.5, 0.5, 0.3813], ["Ga", 0.6667, 0.8333, 0.3813], ["Ga", 0.5, 0.0, 0.3813], ["Ga", 0.6667, 0.3333, 0.3813], ["Ga", 0.8333, 0.6667, 0.3813], ["Ga", 0.8333, 0.1667, 0.3813], ["N", 0.1667, 0.6667, 0.3674], ["N", 0.3333, 1.0, 0.3674], ["N", 0.1667, 0.1667, 0.3674], ["N", 0.3333, 0.5, 0.3674], ["N", 0.5, 0.8333, 0.3674], ["N", 0.5, 0.3333, 0.3674], ["N", 0.6667, 0.6667, 0.3674], ["N", 0.8333, 1.0, 0.3674], ["N", 0.6667, 0.1667, 0.3674], ["N", 0.8333, 0.5, 0.3674], ["N", 0.0, 0.8333, 0.3674], ["N", 1.0, 0.3333, 0.3674], ["H", 0.3333, 1.0, 0.3454], ["H", 0.1667, 0.1667, 0.3454], ["H", 0.3333, 0.5, 0.3454], ["H", 0.5, 0.8333, 0.3454], ["H", 0.6667, 0.6667, 0.3454], ["H", 0.6667, 0.1667, 0.3454], ["H", 0.8333, 0.5, 0.3454], ["H", 0.0, 0.8333, 0.3454], ["H", 1.0, 0.3333, 0.3454], ["Ga", 0.0022, 0.5024, 0.9992], ["Ga", 0.1666, 0.8307, 0.9987], ["Ga", 0.9995, 1.0, 0.9988], ["Ga", 0.1641, 0.3323, 0.0013], ["Ga", 0.3348, 0.6612, 0.9994], ["Ga", 0.3329, 0.1697, 0.999], ["Ga", 0.5032, 0.5017, 0.0008], ["Ga", 0.6674, 0.8341, 0.9991], ["Ga", 0.4942, 0.9966, 0.001], ["Ga", 0.6656, 0.3341, 0.0088], ["Ga", 0.8349, 0.6709, 0.9978], ["Ga", 0.8289, 0.1666, 0.9995], ["N", 0.1691, 0.6663, 0.0136], ["N", 0.3302, 0.0001, 0.0134], ["N", 0.1642, 0.1647, 0.014], ["N", 0.3343, 0.4963, 0.0147], ["N", 0.5011, 0.8333, 0.0136], ["N", 0.4987, 0.3327, 0.0153], ["N", 0.6697, 0.6692, 0.0136], ["N", 0.8337, 0.003, 0.0132], ["N", 0.6631, 0.1647, 0.0143], ["N", 0.8332, 0.5029, 0.0135], ["N", 0.0008, 0.8336, 0.0131], ["N", 0.9943, 0.3332, 0.0135], ["Ga", 0.1678, 0.6673, 0.0556], ["Ga", 0.3322, 0.9999, 0.0556], ["Ga", 0.1659, 0.1659, 0.0558], ["Ga", 0.3334, 0.4998, 0.0562], ["Ga", 0.5003, 0.8325, 0.0557], ["Ga", 0.4973, 0.333, 0.0573], ["Ga", 0.6676, 0.6674, 0.0557], ["Ga", 0.8339, 0.0001, 0.0555], ["Ga", 0.6665, 0.1643, 0.0571], ["Ga", 0.836, 0.5033, 0.0566], ["Ga", 0.0005, 0.8338, 0.0553], ["Ga", 0.9993, 0.3335, 0.0558], ["N", 0.0, 0.5, 0.0699], ["N", 0.1667, 0.8333, 0.0699], ["N", 0.0, 0.0, 0.0699], ["N", 0.1667, 0.3333, 0.0699], ["N", 0.3333, 0.6667, 0.0699], ["N", 0.3333, 0.1667, 0.0699], ["N", 0.5, 0.5, 0.0699], ["N", 0.6667, 0.8333, 0.0699], ["N", 0.5, 0.0, 0.0699], ["N", 0.6667, 0.3333, 0.0699], ["N", 0.8333, 0.6667, 0.0699], ["N", 0.8333, 0.1667, 0.0699], ["Ga", 0.0, 0.5, 0.1121], ["Ga", 0.1667, 0.8333, 0.1121], ["Ga", 0.0, 0.0, 0.1121], ["Ga", 0.1667, 0.3333, 0.1121], ["Ga", 0.3333, 0.6667, 0.1121], ["Ga", 0.3333, 0.1667, 0.1121], ["Ga", 0.5, 0.5, 0.1121], ["Ga", 0.6667, 0.8333, 0.1121], ["Ga", 0.5, 0.0, 0.1121], ["Ga", 0.6667, 0.3333, 0.1121], ["Ga", 0.8333, 0.6667, 0.1121], ["Ga", 0.8333, 0.1667, 0.1121], ["N", 0.1667, 0.6667, 0.1259], ["N", 0.3333, 1.0, 0.1259], ["N", 0.1667, 0.1667, 0.1259], ["N", 0.3333, 0.5, 0.1259], ["N", 0.5, 0.8333, 0.1259], ["N", 0.5, 0.3333, 0.1259], ["N", 0.6667, 0.6667, 0.1259], ["N", 0.8333, 1.0, 0.1259], ["N", 0.6667, 0.1667, 0.1259], ["N", 0.8333, 0.5, 0.1259], ["N", 0.0, 0.8333, 0.1259], ["N", 1.0, 0.3333, 0.1259], ["Ga", 0.1667, 0.6667, 0.1681], ["Ga", 0.3333, 1.0, 0.1681], ["Ga", 0.1667, 0.1667, 0.1681], ["Ga", 0.3333, 0.5, 0.1681], ["Ga", 0.5, 0.8333, 0.1681], ["Ga", 0.5, 0.3333, 0.1681], ["Ga", 0.6667, 0.6667, 0.1681], ["Ga", 0.8333, 1.0, 0.1681], ["Ga", 0.6667, 0.1667, 0.1681], ["Ga", 0.8333, 0.5, 0.1681], ["Ga", 0.0, 0.8333, 0.1681], ["Ga", 1.0, 0.3333, 0.1681], ["N", 0.0, 0.5, 0.1819], ["N", 0.1667, 0.8333, 0.1819], ["N", 0.0, 0.0, 0.1819], ["N", 0.1667, 0.3333, 0.1819], ["N", 0.3333, 0.6667, 0.1819], ["N", 0.3333, 0.1667, 0.1819], ["N", 0.5, 0.5, 0.1819], ["N", 0.6667, 0.8333, 0.1819], ["N", 0.5, 0.0, 0.1819], ["N", 0.6667, 0.3333, 0.1819], ["N", 0.8333, 0.6667, 0.1819], ["N", 0.8333, 0.1667, 0.1819], ["Ga", 0.0, 0.5, 0.2242], ["Ga", 0.1667, 0.8333, 0.2242], ["Ga", 0.0, 0.0, 0.2242], ["Ga", 0.1667, 0.3333, 0.2242], ["Ga", 0.3333, 0.6667, 0.2242], ["Ga", 0.3333, 0.1667, 0.2242], ["Ga", 0.5, 0.5, 0.2242], ["Ga", 0.6667, 0.8333, 0.2242], ["Ga", 0.5, 0.0, 0.2242], ["Ga", 0.6667, 0.3333, 0.2242], ["Ga", 0.8333, 0.6667, 0.2242], ["Ga", 0.8333, 0.1667, 0.2242], ["N", 0.1667, 0.6667, 0.238], ["N", 0.3333, 1.0, 0.238], ["N", 0.1667, 0.1667, 0.238], ["N", 0.3333, 0.5, 0.238], ["N", 0.5, 0.8333, 0.238], ["N", 0.5, 0.3333, 0.238], ["N", 0.6667, 0.6667, 0.238], ["N", 0.8333, 1.0, 0.238], ["N", 0.6667, 0.1667, 0.238], ["N", 0.8333, 0.5, 0.238], ["N", 0.0, 0.8333, 0.238], ["N", 1.0, 0.3333, 0.238], ["H", 0.3333, 1.0, 0.26], ["H", 0.1667, 0.1667, 0.26], ["H", 0.3333, 0.5, 0.26], ["H", 0.5, 0.8333, 0.26], ["H", 0.6667, 0.6667, 0.26], ["H", 0.6667, 0.1667, 0.26], ["H", 0.8333, 0.5, 0.26], ["H", 0.0, 0.8333, 0.26], ["H", 1.0, 0.3333, 0.26], ["Ti", 0.6451, 0.001, 0.6586], ["Y", 0.3556, 0.4692, 0.6733], ["Y", 0.8552, 0.7906, 0.8096], ["O", 0.4457, 0.738, 0.7314], ["Ti", 0.6352, 0.0994, 0.9357], ["O", 0.861, 0.7485, 0.6427], ["Y", 0.3946, 0.9236, 0.73], ["Y", 0.7298, 0.9786, 0.8647], ["Ti", 0.1571, 0.8102, 0.7773], ["O", 0.181, 0.7192, 0.7422], ["O", 0.1667, 0.8257, 0.9585], ["O", 0.3298, 0.9768, 0.9054], ["O", 0.1562, 0.3167, 0.6481], ["O", 0.111, 0.3898, 0.7835], ["O", 0.0981, 0.5812, 0.8588], ["O", 0.8594, 0.9843, 0.9068], ["Y", 0.9852, 0.3173, 0.6751], ["O", 0.1593, 0.6742, 0.9103], ["O", 0.0246, 0.359, 0.9015], ["O", 0.4924, 0.9977, 0.9607], ["O", 0.3381, 0.1923, 0.9605], ["O", 0.6496, 0.8552, 0.6442], ["O", 0.2424, 0.878, 0.6925], ["O", 0.388, 0.4663, 0.7533], ["Y", 0.2295, 0.5284, 0.8194], ["O", 0.9896, 0.7519, 0.8445], ["Y", 0.3875, 0.2596, 0.742], ["O", 0.655, 0.6778, 0.7857], ["Y", 0.632, 0.8567, 0.7725], ["O", 0.5458, 0.372, 0.777], ["O", 0.2348, 0.9768, 0.7453], ["O", 0.7698, 0.2672, 0.774], ["O", 0.1475, 0.3322, 0.9624], ["Y", 0.4669, 0.1943, 0.6721], ["Y", 0.1792, 0.8376, 0.8726], ["O", 0.4997, 0.2307, 0.8324], ["Y", 0.3709, 0.7979, 0.9303], ["O", 0.93, 0.124, 0.8441], ["Y", 0.9165, 0.216, 0.8001], ["O", 0.3538, 0.6476, 0.9612], ["O", 0.4846, 0.4227, 0.8991], ["Ti", 0.1718, 0.5232, 0.888], ["O", 0.6998, 0.687, 0.9126], ["Ti", 0.964, 0.5818, 0.8264], ["O", 0.3286, 0.6423, 0.6472], ["O", 0.8685, 0.9886, 0.785], ["O", 0.6052, 0.0172, 0.7507], ["Ti", 0.068, 0.8002, 0.7199], ["O", 0.851, 0.6839, 0.9575], ["O", 0.4175, 0.4803, 0.8206], ["Ti", 0.4276, 0.8454, 0.8198], ["Ti", 0.4983, 0.5073, 0.7853], ["Ti", 0.6992, 0.193, 0.738], ["O", 0.6911, 0.1571, 0.8647], ["Y", 0.3382, 0.4231, 0.9359], ["O", 0.3443, 0.9231, 0.789], ["Y", 0.0425, 0.0062, 0.7564], ["O", 0.2285, 0.1795, 0.7757], ["O", 0.5112, 0.0332, 0.6434], ["O", 0.9933, 0.9968, 0.9582], ["O", 0.5874, 0.9638, 0.9096], ["O", 0.6392, 0.2503, 0.9175], ["Ti", 0.5958, 0.786, 0.7079], ["O", 0.2804, 0.1083, 0.6441], ["Y", 0.0906, 0.9196, 0.6628], ["Y", 0.7251, 0.5764, 0.6695], ["O", 0.6985, 0.8447, 0.9599], ["Y", 0.833, 0.6829, 0.8781], ["O", 0.0139, 0.8233, 0.9086], ["Y", 0.479, 0.5725, 0.8661], ["O", 0.7172, 0.7614, 0.8512], ["O", 0.128, 0.6643, 0.8035], ["O", 0.5782, 0.9445, 0.694], ["Y", 0.6873, 0.3524, 0.8089], ["O", 0.2272, 0.4217, 0.8613], ["O", 0.5233, 0.4876, 0.9622], ["O", 0.9643, 0.6708, 0.6921], ["O", 0.0393, 0.9467, 0.7074], ["O", 0.174, 0.2024, 0.9128], ["O", 0.9993, 0.4814, 0.6477], ["O", 0.5323, 0.1786, 0.7202], ["O", 0.9065, 0.3848, 0.8265], ["Y", 0.987, 0.1817, 0.9347], ["O", 0.3795, 0.3017, 0.6961], ["Y", 0.1713, 0.6649, 0.6717], ["O", 0.1771, 0.4851, 0.7004], ["Y", 0.1962, 0.0242, 0.9333], ["O", 0.1463, 0.7912, 0.6392], ["O", 0.3692, 0.9416, 0.8454], ["Y", 0.4859, 0.1346, 0.8738], ["O", 0.8437, 0.5821, 0.8008], ["O", 0.2149, 0.0678, 0.856], ["O", 0.3915, 0.7013, 0.7901], ["O", 0.863, 0.5376, 0.9098], ["O", 0.5813, 0.6267, 0.6928], ["Ti", 0.8175, 0.8394, 0.9349], ["Y", 0.3011, 0.0902, 0.8118], ["O", 0.521, 0.4965, 0.6436], ["Y", 0.2402, 0.5482, 0.7477], ["O", 0.089, 0.9112, 0.7979], ["Y", 0.6516, 0.4683, 0.9296], ["O", 0.6598, 0.3544, 0.6501], ["O", 0.3505, 0.5941, 0.9045], ["O", 0.8193, 0.1509, 0.6463], ["O", 0.614, 0.9444, 0.8176], ["O", 0.7742, 0.4861, 0.8539], ["O", 0.3955, 0.7115, 0.8481], ["O", 0.7365, 0.8567, 0.7308], ["Ti", 0.0075, 0.6631, 0.9358], ["O", 0.989, 0.5313, 0.9609], ["Y", 0.8437, 0.3629, 0.8775], ["Y", 0.1249, 0.1913, 0.8676], ["O", 0.798, 0.1626, 0.9587], ["O", 0.8358, 0.2358, 0.7125], ["O", 0.9786, 0.774, 0.7545]]}, "structure_after_r2scan": {"lattice_angstrom": [[9.567, 5.524, 0.0], [-9.567, 5.524, 0.0], [0.0, 0.0, 46.344]], "sites_fractional": [["Ga", 0.0022, 0.5027, 0.6087], ["Ga", 0.1727, 0.8302, 0.6029], ["Ga", 0.9999, 0.0024, 0.596], ["Ga", 0.1666, 0.3341, 0.608], ["Ga", 0.3358, 0.662, 0.6072], ["Ga", 0.3242, 0.1579, 0.6068], ["Ga", 0.4988, 0.4949, 0.6033], ["Ga", 0.6639, 0.8292, 0.6049], ["Ga", 0.4985, 0.9993, 0.6036], ["Ga", 0.6595, 0.3277, 0.609], ["Ga", 0.831, 0.6666, 0.6066], ["Ga", 0.8354, 0.1707, 0.6055], ["N", 0.1681, 0.6608, 0.5913], ["N", 0.334, 0.9994, 0.5902], ["N", 0.1662, 0.1701, 0.5909], ["N", 0.3316, 0.4957, 0.5914], ["N", 0.4988, 0.8313, 0.5915], ["N", 0.4943, 0.3235, 0.5918], ["N", 0.6672, 0.6667, 0.591], ["N", 0.8311, 0.0006, 0.591], ["N", 0.6684, 0.1684, 0.5919], ["N", 0.8308, 0.4979, 0.5941], ["N", 0.0007, 0.8333, 0.5916], ["N", 0.0011, 0.3352, 0.5927], ["Ga", 0.1669, 0.6642, 0.5498], ["Ga", 0.334, 0.0007, 0.5489], ["Ga", 0.1701, 0.1708, 0.5487], ["Ga", 0.3326, 0.4997, 0.5498], ["Ga", 0.4986, 0.8323, 0.5496], ["Ga", 0.4999, 0.3314, 0.55], ["Ga", 0.6669, 0.6667, 0.5493], ["Ga", 0.8305, 0.0004, 0.5484], ["Ga", 0.667, 0.1681, 0.5499], ["Ga", 0.8329, 0.4985, 0.5511], ["Ga", 0.9997, 0.8307, 0.5486], ["Ga", 0.001, 0.3346, 0.5505], ["N", 0.0, 0.5, 0.5356], ["N", 0.1667, 0.8333, 0.5356], ["N", 0.0, 0.0, 0.5356], ["N", 0.1667, 0.3333, 0.5356], ["N", 0.3333, 0.6667, 0.5356], ["N", 0.3333, 0.1667, 0.5356], ["N", 0.5, 0.5, 0.5356], ["N", 0.6667, 0.8333, 0.5356], ["N", 0.5, 0.0, 0.5356], ["N", 0.6667, 0.3333, 0.5356], ["N", 0.8333, 0.6667, 0.5356], ["N", 0.8333, 0.1667, 0.5356], ["Ga", 0.0, 0.5, 0.4933], ["Ga", 0.1667, 0.8333, 0.4933], ["Ga", 0.0, 0.0, 0.4933], ["Ga", 0.1667, 0.3333, 0.4933], ["Ga", 0.3333, 0.6667, 0.4933], ["Ga", 0.3333, 0.1667, 0.4933], ["Ga", 0.5, 0.5, 0.4933], ["Ga", 0.6667, 0.8333, 0.4933], ["Ga", 0.5, 0.0, 0.4933], ["Ga", 0.6667, 0.3333, 0.4933], ["Ga", 0.8333, 0.6667, 0.4933], ["Ga", 0.8333, 0.1667, 0.4933], ["N", 0.1667, 0.6667, 0.4795], ["N", 0.3333, 1.0, 0.4795], ["N", 0.1667, 0.1667, 0.4795], ["N", 0.3333, 0.5, 0.4795], ["N", 0.5, 0.8333, 0.4795], ["N", 0.5, 0.3333, 0.4795], ["N", 0.6667, 0.6667, 0.4795], ["N", 0.8333, 1.0, 0.4795], ["N", 0.6667, 0.1667, 0.4795], ["N", 0.8333, 0.5, 0.4795], ["N", 0.0, 0.8333, 0.4795], ["N", 1.0, 0.3333, 0.4795], ["Ga", 0.1667, 0.6667, 0.4373], ["Ga", 0.3333, 1.0, 0.4373], ["Ga", 0.1667, 0.1667, 0.4373], ["Ga", 0.3333, 0.5, 0.4373], ["Ga", 0.5, 0.8333, 0.4373], ["Ga", 0.5, 0.3333, 0.4373], ["Ga", 0.6667, 0.6667, 0.4373], ["Ga", 0.8333, 1.0, 0.4373], ["Ga", 0.6667, 0.1667, 0.4373], ["Ga", 0.8333, 0.5, 0.4373], ["Ga", 0.0, 0.8333, 0.4373], ["Ga", 1.0, 0.3333, 0.4373], ["N", 0.0, 0.5, 0.4235], ["N", 0.1667, 0.8333, 0.4235], ["N", 0.0, 0.0, 0.4235], ["N", 0.1667, 0.3333, 0.4235], ["N", 0.3333, 0.6667, 0.4235], ["N", 0.3333, 0.1667, 0.4235], ["N", 0.5, 0.5, 0.4235], ["N", 0.6667, 0.8333, 0.4235], ["N", 0.5, 0.0, 0.4235], ["N", 0.6667, 0.3333, 0.4235], ["N", 0.8333, 0.6667, 0.4235], ["N", 0.8333, 0.1667, 0.4235], ["Ga", 0.0, 0.5, 0.3813], ["Ga", 0.1667, 0.8333, 0.3813], ["Ga", 0.0, 0.0, 0.3813], ["Ga", 0.1667, 0.3333, 0.3813], ["Ga", 0.3333, 0.6667, 0.3813], ["Ga", 0.3333, 0.1667, 0.3813], ["Ga", 0.5, 0.5, 0.3813], ["Ga", 0.6667, 0.8333, 0.3813], ["Ga", 0.5, 0.0, 0.3813], ["Ga", 0.6667, 0.3333, 0.3813], ["Ga", 0.8333, 0.6667, 0.3813], ["Ga", 0.8333, 0.1667, 0.3813], ["N", 0.1667, 0.6667, 0.3674], ["N", 0.3333, 1.0, 0.3674], ["N", 0.1667, 0.1667, 0.3674], ["N", 0.3333, 0.5, 0.3674], ["N", 0.5, 0.8333, 0.3674], ["N", 0.5, 0.3333, 0.3674], ["N", 0.6667, 0.6667, 0.3674], ["N", 0.8333, 1.0, 0.3674], ["N", 0.6667, 0.1667, 0.3674], ["N", 0.8333, 0.5, 0.3674], ["N", 0.0, 0.8333, 0.3674], ["N", 1.0, 0.3333, 0.3674], ["H", 0.3333, 1.0, 0.3454], ["H", 0.1667, 0.1667, 0.3454], ["H", 0.3333, 0.5, 0.3454], ["H", 0.5, 0.8333, 0.3454], ["H", 0.6667, 0.6667, 0.3454], ["H", 0.6667, 0.1667, 0.3454], ["H", 0.8333, 0.5, 0.3454], ["H", 0.0, 0.8333, 0.3454], ["H", 1.0, 0.3333, 0.3454], ["Ga", 0.0042, 0.5042, 0.9993], ["Ga", 0.168, 0.832, 0.9993], ["Ga", 0.0011, 0.0004, 0.9986], ["Ga", 0.1665, 0.3337, 0.0007], ["Ga", 0.3364, 0.6635, 0.0002], ["Ga", 0.3341, 0.1713, 0.999], ["Ga", 0.5057, 0.5032, 0.0004], ["Ga", 0.668, 0.8351, 0.9992], ["Ga", 0.4967, 0.9981, 0.0011], ["Ga", 0.6665, 0.3353, 0.0084], ["Ga", 0.8368, 0.6727, 0.9973], ["Ga", 0.8324, 0.1683, 0.9993], ["N", 0.1702, 0.6677, 0.0141], ["N", 0.3325, 0.0021, 0.0134], ["N", 0.1652, 0.1655, 0.014], ["N", 0.3363, 0.4969, 0.0146], ["N", 0.5033, 0.8355, 0.0141], ["N", 0.4997, 0.3336, 0.0154], ["N", 0.6716, 0.6708, 0.0135], ["N", 0.8352, 0.0037, 0.0131], ["N", 0.6661, 0.1666, 0.0141], ["N", 0.8347, 0.5045, 0.0132], ["N", 0.0018, 0.8344, 0.0132], ["N", 0.9974, 0.3351, 0.0134], ["Ga", 0.1678, 0.6675, 0.0557], ["Ga", 0.3324, 0.0002, 0.0555], ["Ga", 0.1659, 0.166, 0.0556], ["Ga", 0.3336, 0.4995, 0.056], ["Ga", 0.5007, 0.833, 0.0559], ["Ga", 0.4973, 0.333, 0.0571], ["Ga", 0.6679, 0.6676, 0.0555], ["Ga", 0.834, 0.0001, 0.0553], ["Ga", 0.6668, 0.1646, 0.0569], ["Ga", 0.836, 0.5036, 0.0563], ["Ga", 0.0004, 0.8339, 0.0552], ["Ga", 0.9999, 0.3337, 0.0556], ["N", 0.0, 0.5, 0.0699], ["N", 0.1667, 0.8333, 0.0699], ["N", 0.0, 0.0, 0.0699], ["N", 0.1667, 0.3333, 0.0699], ["N", 0.3333, 0.6667, 0.0699], ["N", 0.3333, 0.1667, 0.0699], ["N", 0.5, 0.5, 0.0699], ["N", 0.6667, 0.8333, 0.0699], ["N", 0.5, 0.0, 0.0699], ["N", 0.6667, 0.3333, 0.0699], ["N", 0.8333, 0.6667, 0.0699], ["N", 0.8333, 0.1667, 0.0699], ["Ga", 0.0, 0.5, 0.1121], ["Ga", 0.1667, 0.8333, 0.1121], ["Ga", 0.0, 0.0, 0.1121], ["Ga", 0.1667, 0.3333, 0.1121], ["Ga", 0.3333, 0.6667, 0.1121], ["Ga", 0.3333, 0.1667, 0.1121], ["Ga", 0.5, 0.5, 0.1121], ["Ga", 0.6667, 0.8333, 0.1121], ["Ga", 0.5, 0.0, 0.1121], ["Ga", 0.6667, 0.3333, 0.1121], ["Ga", 0.8333, 0.6667, 0.1121], ["Ga", 0.8333, 0.1667, 0.1121], ["N", 0.1667, 0.6667, 0.1259], ["N", 0.3333, 1.0, 0.1259], ["N", 0.1667, 0.1667, 0.1259], ["N", 0.3333, 0.5, 0.1259], ["N", 0.5, 0.8333, 0.1259], ["N", 0.5, 0.3333, 0.1259], ["N", 0.6667, 0.6667, 0.1259], ["N", 0.8333, 1.0, 0.1259], ["N", 0.6667, 0.1667, 0.1259], ["N", 0.8333, 0.5, 0.1259], ["N", 0.0, 0.8333, 0.1259], ["N", 1.0, 0.3333, 0.1259], ["Ga", 0.1667, 0.6667, 0.1681], ["Ga", 0.3333, 1.0, 0.1681], ["Ga", 0.1667, 0.1667, 0.1681], ["Ga", 0.3333, 0.5, 0.1681], ["Ga", 0.5, 0.8333, 0.1681], ["Ga", 0.5, 0.3333, 0.1681], ["Ga", 0.6667, 0.6667, 0.1681], ["Ga", 0.8333, 1.0, 0.1681], ["Ga", 0.6667, 0.1667, 0.1681], ["Ga", 0.8333, 0.5, 0.1681], ["Ga", 0.0, 0.8333, 0.1681], ["Ga", 1.0, 0.3333, 0.1681], ["N", 0.0, 0.5, 0.1819], ["N", 0.1667, 0.8333, 0.1819], ["N", 0.0, 0.0, 0.1819], ["N", 0.1667, 0.3333, 0.1819], ["N", 0.3333, 0.6667, 0.1819], ["N", 0.3333, 0.1667, 0.1819], ["N", 0.5, 0.5, 0.1819], ["N", 0.6667, 0.8333, 0.1819], ["N", 0.5, 0.0, 0.1819], ["N", 0.6667, 0.3333, 0.1819], ["N", 0.8333, 0.6667, 0.1819], ["N", 0.8333, 0.1667, 0.1819], ["Ga", 0.0, 0.5, 0.2242], ["Ga", 0.1667, 0.8333, 0.2242], ["Ga", 0.0, 0.0, 0.2242], ["Ga", 0.1667, 0.3333, 0.2242], ["Ga", 0.3333, 0.6667, 0.2242], ["Ga", 0.3333, 0.1667, 0.2242], ["Ga", 0.5, 0.5, 0.2242], ["Ga", 0.6667, 0.8333, 0.2242], ["Ga", 0.5, 0.0, 0.2242], ["Ga", 0.6667, 0.3333, 0.2242], ["Ga", 0.8333, 0.6667, 0.2242], ["Ga", 0.8333, 0.1667, 0.2242], ["N", 0.1667, 0.6667, 0.238], ["N", 0.3333, 1.0, 0.238], ["N", 0.1667, 0.1667, 0.238], ["N", 0.3333, 0.5, 0.238], ["N", 0.5, 0.8333, 0.238], ["N", 0.5, 0.3333, 0.238], ["N", 0.6667, 0.6667, 0.238], ["N", 0.8333, 1.0, 0.238], ["N", 0.6667, 0.1667, 0.238], ["N", 0.8333, 0.5, 0.238], ["N", 0.0, 0.8333, 0.238], ["N", 1.0, 0.3333, 0.238], ["H", 0.3333, 1.0, 0.26], ["H", 0.1667, 0.1667, 0.26], ["H", 0.3333, 0.5, 0.26], ["H", 0.5, 0.8333, 0.26], ["H", 0.6667, 0.6667, 0.26], ["H", 0.6667, 0.1667, 0.26], ["H", 0.8333, 0.5, 0.26], ["H", 0.0, 0.8333, 0.26], ["H", 1.0, 0.3333, 0.26], ["Ti", 0.6627, 0.0057, 0.6583], ["Y", 0.3569, 0.4709, 0.6734], ["Y", 0.8901, 0.8075, 0.8107], ["O", 0.4879, 0.7617, 0.735], ["Ti", 0.6456, 0.1073, 0.9363], ["O", 0.8369, 0.6936, 0.646], ["Y", 0.4473, 0.9521, 0.7354], ["Y", 0.7556, 0.9894, 0.8642], ["Ti", 0.1891, 0.8175, 0.7787], ["O", 0.232, 0.7502, 0.7441], ["O", 0.1683, 0.8296, 0.9594], ["O", 0.3504, 0.9824, 0.9064], ["O", 0.1629, 0.3262, 0.6477], ["O", 0.1427, 0.4091, 0.7849], ["O", 0.1312, 0.5969, 0.8601], ["O", 0.8651, 0.9776, 0.9076], ["Y", 0.0008, 0.3379, 0.6746], ["O", 0.18, 0.679, 0.9122], ["O", 0.0436, 0.3653, 0.9019], ["O", 0.5016, 0.001, 0.9612], ["O", 0.338, 0.1953, 0.9604], ["O", 0.6791, 0.8654, 0.644], ["O", 0.3217, 0.9159, 0.6947], ["O", 0.4189, 0.4828, 0.7541], ["Y", 0.2636, 0.5447, 0.8211], ["O", 0.0212, 0.7678, 0.8451], ["Y", 0.425, 0.2767, 0.7426], ["O", 0.6876, 0.6882, 0.7876], ["Y", 0.6705, 0.8677, 0.7726], ["O", 0.5755, 0.3891, 0.7786], ["O", 0.2895, 0.0263, 0.7433], ["O", 0.8041, 0.2892, 0.7767], ["O", 0.1531, 0.3282, 0.9618], ["Y", 0.4336, 0.1422, 0.6735], ["Y", 0.2103, 0.845, 0.8725], ["O", 0.5362, 0.2446, 0.8335], ["Y", 0.3961, 0.8016, 0.9308], ["O", 0.9604, 0.1364, 0.8449], ["Y", 0.9475, 0.2337, 0.8014], ["O", 0.3601, 0.6549, 0.9626], ["O", 0.4952, 0.4161, 0.8994], ["Ti", 0.1946, 0.5293, 0.8897], ["O", 0.707, 0.6868, 0.9106], ["Ti", 0.9952, 0.5968, 0.8278], ["O", 0.3445, 0.6477, 0.6462], ["O", 0.9042, 0.0011, 0.7857], ["O", 0.6662, 0.0416, 0.7515], ["Ti", 0.1454, 0.8615, 0.7195], ["O", 0.8526, 0.687, 0.957], ["O", 0.4488, 0.496, 0.8228], ["Ti", 0.4619, 0.8592, 0.8202], ["Ti", 0.5253, 0.5216, 0.7868], ["Ti", 0.7413, 0.2194, 0.7402], ["O", 0.7187, 0.169, 0.867], ["Y", 0.3456, 0.4032, 0.9357], ["O", 0.3814, 0.9396, 0.7879], ["Y", 0.0842, 0.0301, 0.7587], ["O", 0.266, 0.2005, 0.7784], ["O", 0.5142, 0.0154, 0.6436], ["O", 0.9936, 0.9936, 0.9582], ["O", 0.6062, 0.9751, 0.9105], ["O", 0.6524, 0.2599, 0.9185], ["Ti", 0.6229, 0.7941, 0.7085], ["O", 0.2687, 0.1028, 0.6441], ["Y", 0.0369, 0.8752, 0.6627], ["Y", 0.6688, 0.5148, 0.6704], ["O", 0.693, 0.8418, 0.9597], ["Y", 0.8621, 0.7008, 0.8786], ["O", 0.0406, 0.8276, 0.908], ["Y", 0.5071, 0.5849, 0.8689], ["O", 0.7545, 0.7817, 0.8508], ["O", 0.166, 0.6828, 0.8057], ["O", 0.6205, 0.9606, 0.695], ["Y", 0.7197, 0.3753, 0.8097], ["O", 0.2551, 0.4349, 0.8626], ["O", 0.5329, 0.4854, 0.9623], ["O", 0.0403, 0.7258, 0.6926], ["O", 0.0893, 0.9819, 0.7054], ["O", 0.1809, 0.197, 0.9122], ["O", 0.018, 0.5036, 0.6483], ["O", 0.5735, 0.1983, 0.7254], ["O", 0.9373, 0.399, 0.8283], ["Y", 0.9933, 0.1796, 0.9335], ["O", 0.4335, 0.325, 0.6949], ["Y", 0.2096, 0.6941, 0.6728], ["O", 0.2038, 0.5057, 0.7007], ["Y", 0.2052, 0.0208, 0.9328], ["O", 0.1654, 0.8123, 0.6413], ["O", 0.3988, 0.9537, 0.8451], ["Y", 0.5081, 0.1455, 0.8751], ["O", 0.8892, 0.6041, 0.7998], ["O", 0.2546, 0.0841, 0.8569], ["O", 0.4248, 0.7136, 0.7915], ["O", 0.8804, 0.5466, 0.9096], ["O", 0.5749, 0.626, 0.6923], ["Ti", 0.8169, 0.8375, 0.936], ["Y", 0.3395, 0.1044, 0.8124], ["O", 0.5116, 0.4927, 0.6417], ["Y", 0.2761, 0.5686, 0.7487], ["O", 0.1266, 0.9279, 0.7985], ["Y", 0.6693, 0.4778, 0.9296], ["O", 0.6307, 0.3173, 0.6487], ["O", 0.3716, 0.5972, 0.9063], ["O", 0.831, 0.1641, 0.6463], ["O", 0.6479, 0.9594, 0.8177], ["O", 0.8085, 0.5076, 0.853], ["O", 0.4352, 0.7307, 0.8496], ["O", 0.7675, 0.8523, 0.7302], ["Ti", 0.0283, 0.6685, 0.9353], ["O", 0.9968, 0.5338, 0.9609], ["Y", 0.8684, 0.3755, 0.8778], ["Y", 0.1594, 0.2052, 0.8665], ["O", 0.8093, 0.1662, 0.9588], ["O", 0.8763, 0.2721, 0.7139], ["O", 0.0387, 0.8077, 0.7529]]}, "definitions": "The barrier for holes is the channel's valence edge less the insulator's, and that for electrons is the insulator's conduction edge less the channel's. By our own rule, the glass's valence edge passes over one filled level for every 20 anions, which in oxides usually puts it 0.2 to 0.7 eV under the highest, and with nitrogen can put it further. Its conduction edge passes over up to as many empty levels that are spread over fewer than ten atoms.", "run_times": ["r²SCAN and HSE06 on the channel's crystal (4 atoms): 11 s on 16 vCPUs (Intel Xeon).", "melt, quench and vibrations of the glass with PET-MAD, 6 runs (98 atoms): 1,587 to 1,662 s each on 4 vCPUs (AMD EPYC).", "r²SCAN relaxation of the glass in the DFT code, 6 runs (98 atoms): 84 to 285 s each on 16 vCPUs (AMD EPYC).", "levels of the glass in the DFT code, once with HSE06 and twice with dielectric-dependent PBE0, 6 runs (98 atoms): 215 to 351 s each on 16 vCPUs (AMD EPYC).", "melt and quench of the insulator on the channel with PET-MAD, 10 runs (283 atoms): 830 to 1,742 s each on 16 vCPUs (AMD EPYC, Intel Xeon).", "r²SCAN relaxation of the stack in the DFT code, 10 runs (373 atoms): 442 to 1,007 s each on 16 vCPUs (AMD EPYC, Intel Xeon)."]}